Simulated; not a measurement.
{"formula": "MoO3", "space_group": "R3c", "property": "surface energy and band edges", "of": {"face": "(1 0 -1 1)", "terminations": ["O, with O at 0.62 Å and Mo at 1.28 Å beneath it as cut", "O, with Mo at 1.19 Å beneath it as cut"]}, "method": {"name": "r²SCAN on a slab", "program": "dft"}, "notes": ["The cut isn't flat, but goes round some atoms.", "The cut breaks 12.0 Mo–O (2.14 Å) bonds per nm², for the two new faces together.", "The slab's two sides differ, so its energy and stress are their means, and any pair of numbers is in the order of the terminations.", "The slab is bare and stoichiometric. A learned potential (PET-OMat) chose its cut.", "The remaining notes are on the crystal's structure and ground state.", "The gap in r²SCAN is typically 20 to 30% too narrow, by our tests."], "caution": "Some of these results are doubtful; see the notes after them.", "values": {"mean_surface_energy_J_per_m2": null, "ionisation_energy_eV": null, "electron_affinity_eV": null}, "structure": {"cell": {"a": 5.266, "c": 13.459}, "sites": [["Mo", "6a", 0, 0, 0], ["O", "18b", 0.0002, 0.4286, 0.2747]], "relaxed_in": "r²SCAN", "starting_structure": "a calculated one from the Alexandria database", "slab": {"atoms": 80, "thickness_A": 21.6, "surface_cell": {"a": 5.27, "b": 9.47, "gamma": 90.0}}}, "ground_state": {"method": "r²SCAN", "program": "dft", "energy_above_hull_meV_per_atom": 14, "magnetic_order": "none"}, "notes_on_the_results": {"notes": ["As cut, the slab has an electric field inside, from a polar cut or from charge that passes between its sides, and it wasn't relaxed. Another termination of this face needn't have one. Such a field tilts a slab's levels, and makes its energy depend on its thickness. So its figures are unreliable, and none is given as a value.", "The remaining notes are on the crystal's structure and ground state.", "The crystal's relaxation began in space group Cc with 8 atoms in the primitive cell, and ended within 0.03 Å of the higher symmetry of space group R3c.", "The crystal lies 14 meV per atom above another structure of this formula, one from the Materials Project in space group P2_1/c."], "on_the_method": {"known_error": "None applies, since it gives no value."}}, "run_times": {"this_property": ["The learned potential PET-OMat, first guess at the structure, which DFT may not use (8 atoms): 9 s on 4 vCPUs (Intel Xeon).", "The learned potential PET-OMat, screening and relaxations of candidate slabs, 5 runs (at most 128 atoms): from 1.8 min (1 face) to 10 min (12 faces) on 16 vCPUs, summing to 22 min.", "r²SCAN single point, 19 runs: from 20 s (48 atoms, 12 k-points, cell with vacuum) to 4.9 min (80 atoms, 60 k-points, cell with vacuum) on 16 vCPUs (AMD EPYC), summing to 31 min.", "r²SCAN single point, 10 runs: from 11 s (8 atoms, 132 k-points) to 43 s (32 atoms, 12 k-points, cell with vacuum) on 4 vCPUs (AMD EPYC), summing to 3.8 min.", "r²SCAN relaxation in a fixed cell, 4 runs (9 k-points, cell with vacuum): from 18 s (32 atoms, 8 steps) to 47 s (48 atoms, 8 steps) on 16 vCPUs, summing to 2.1 min.", "r²SCAN single point with band energies, 2 runs (48 atoms, 12 k-points, bands at 29 k-points, cell with vacuum): 48 to 56 s each on 16 vCPUs (AMD EPYC).", "r²SCAN single point with band energies, 2 runs (8 atoms, bands at 1 k-point): 6 s (4×4×4 k-mesh) and 7 s (100 k-points) on 4 vCPUs (AMD EPYC).", "HSE06 single point with band energies (8 atoms, 100 k-points, bands at 8 k-points): 22 s on 16 vCPUs (AMD EPYC).", "HSE06 single point, 2 runs (32 atoms, 6 k-points, cell with vacuum): 37 to 39 s each on 16 vCPUs (AMD EPYC).", "Together these used 16 vCPU-hours.", "These runs were for 8 cuts of its faces together."]}}